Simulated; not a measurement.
{"material": "amorphous SiO₂/largely crystalline HfO₂ with an oxide layer of 75% Sr and 25% Ti", "family": "dipole layers between amorphous silica and largely crystalline hafnia", "design": {"dopant": "Ti", "codopant": "Sr", "share": 75}, "added_cations_1e14_per_cm2": {"Sr": 5.44, "Ti": 1.81}, "method": "Learned potentials made this structure. NEP89 quenched the two films, and PET-MAD relaxed them, and then, with every mass set to 25 u, melted the middle of the stack at 5000 K, held it at 3200 K for 4.5 ps, cooled it to 1400 K in 9 ps and then to 100 K, and relaxed it. r²SCAN at 500 eV (PAW, Γ point, dipole correction) then relaxed it for up to 12 steps, towards 0.12 eV/Å. Atoms tagged 0 stayed where the potentials put them, and those tagged 2 moved as one body. The undoped stacks' and crystalline oxides' values were calculated beforehand in the DFT code, with the same PAW files. A threshold shift is the vacuum step of a blank, which is the same stack with a layer of HfO₂, less this stack's.", "check_against_measurements": "This method missed its check: for six elements, differences between mean shifts were 0.32 V off, where 0.25 was allowed and predicting no change gives 0.44. That supports a large change's direction, and not its size. The other quantities are unchecked. Measured with Sr alone, in other stacks: the most negative of five caps of unknown dose (Kirsch et al., Applied Physics Letters, 2008), whose shifts were 0.25 to 0.6 V in size (Sivasubramani et al., VLSI Symposium 2007). Measured with Ti alone, in other stacks: about +0.25 V for 1 nm of its oxide (Maeng et al., Applied Physics Letters 96, 082905, 2010).", "limits": "There is no silicon channel, gate metal or fixed charge, and the layer was put at the interface by hand. The potentials have no explicit long-range electrostatics. PET-MAD's energies favour large dipoles more than r²SCAN's do, so it probably exaggerates differences between layers. The slab's free faces can set its gap. The melt's height is fixed by an assumed volume for each oxide, which the added thickness mostly repeats.", "note": "This is one small glass. Its step scatters from glass to glass by 0.6 to 1.2 V, depending on the layer, so only the mean of many is a prediction. A state's shares are as the DFT code divides it among the atoms, and another division would give other shares.", "zero_of_the_shifts": "The blank only adds HfO₂ to HfO₂, which should shift nothing, yet its vacuum step lies 0.26 ± 0.05 V from that of the stack with no layer, for an unknown cause. So the zero of these shifts is unsure by about that much, and those from the blank were mostly more negative than the measured ones.", "threshold_shift_of_all_cells_V": {"mean": -0.927, "standard_error": 0.08, "cells": 128, "mean_from_the_stack_with_no_layer": -0.662}, "r2SCAN": {"vacuum_step_hafnia_less_silica_eV": -0.486, "slab_gap_eV": 3.542, "highest_filled_state_shares": {"Si": 0.01, "O": 0.95, "Hf": 0.02, "Sr": 0.01, "Ti": 0.0}, "lowest_empty_state_shares": {"Si": 0.0, "O": 0.2, "Hf": 0.04, "Sr": 0.01, "Ti": 0.75}, "threshold_shift_V": -0.933, "largest_force_left_eV_per_angstrom": 0.527, "dopants": {"Sr": {"effective_coordination_number": 5.88, "oxygen_bond_angstrom": 2.54, "share_of_its_oxygens_on_Si": 0.44, "share_of_its_oxygens_on_Hf": 0.68}, "Ti": {"effective_coordination_number": 4.58, "oxygen_bond_angstrom": 1.884, "share_of_its_oxygens_on_Si": 0.4, "share_of_its_oxygens_on_Hf": 0.6}}, "Si_O_Si_bridges": 43, "oxygens_on_one_Si": 11, "O_O_bonds": 0}, "structure_from_the_learned_potentials": {"cell_angstrom": [10.5, 10.5, 29.0], "elements": "Si O O Si Si Si Si O O Si Si O Si O O O O O O Si O O Si O O O O Si O Si O Si O O O O O O Si O O O Si O Si O Si Si O Si O Si Si O O Si O O O O O O O Si O Si O O O O O O O O O Hf Hf Hf O O O Hf O Hf O Hf O Hf Hf Hf O O O Hf O O Hf Hf O O Hf Hf O O O Hf O O Hf O O Hf O O O O O Hf Hf O O Hf O O Hf O O Hf Hf O O O O O O O O O O O Hf O O O Sr O O O O Ti O Sr O Sr Sr O O Sr O Sr Ti O", "tags": "000110000011010101110110011001011111011101001111100011011110010010101010121212222212222122112112112121211122111211212122112212222111211211211122111111111111111111", "positions_angstrom": [[0.76, 0.581, 5.882], [4.452, 4.374, 8.048], [8.65, 3.185, 6.771], [3.657, 3.37, 12.083], [10.057, 5.217, 10.309], [4.683, 7.5, 6.581], [5.706, 1.906, 5.974], [0.191, 9.733, 6.589], [2.17, 0.05, 5.23], [8.631, 1.666, 6.182], [7.181, 5.887, 10.722], [4.536, 7.848, 10.423], [9.533, 9.768, 7.731], [9.813, 2.304, 13.18], [4.379, 6.017, 5.969], [0.6, 4.67, 11.399], [1.183, 1.844, 6.807], [1.234, 0.666, 10.822], [8.764, 5.774, 11.135], [8.654, 1.328, 12.831], [5.341, 3.475, 5.71], [5.546, 10.144, 9.499], [3.531, 3.195, 16.578], [3.704, 10.429, 7.485], [3.813, 7.754, 7.937], [3.537, 9.97, 11.343], [0.144, 6.646, 9.742], [9.352, 4.511, 7.375], [2.787, 3.875, 6.071], [1.368, 5.421, 12.909], [4.206, 8.718, 5.591], [6.677, 3.541, 12.275], [10.127, 9.994, 9.192], [3.583, 2.027, 15.499], [5.86, 9.368, 12.188], [8.312, 0.275, 14.068], [7.197, 1.58, 5.432], [6.496, 6.736, 11.863], [3.268, 4.323, 9.16], [6.704, 4.303, 10.816], [8.646, 0.603, 7.424], [3.82, 3.803, 10.556], [1.56, 3.396, 7.019], [2.054, 3.38, 8.564], [3.351, 7.415, 9.398], [4.088, 4.677, 16.121], [0.957, 7.596, 10.753], [2.837, 0.844, 10.896], [2.07, 8.303, 9.82], [7.62, 7.162, 7.73], [9.89, 1.242, 5.189], [4.726, 0.668, 8.515], [5.002, 9.394, 10.867], [3.074, 1.857, 12.147], [8.622, 8.436, 7.727], [10.39, 10.284, 10.738], [7.141, 6.644, 9.229], [3.646, 1.344, 9.571], [1.952, 3.374, 17.163], [9.582, 4.357, 8.971], [0.354, 4.46, 6.74], [0.043, 8.784, 11.411], [4.675, 0.869, 5.255], [4.265, 4.461, 6.424], [9.097, 0.333, 11.531], [3.661, 10.243, 5.859], [2.898, 5.873, 9.486], [8.454, 5.859, 7.146], [1.654, 6.844, 12.014], [5.608, 1.663, 7.592], [5.11, 3.478, 12.758], [6.298, 7.531, 6.843], [2.334, 5.046, 19.448], [6.535, 1.552, 23.809], [9.706, 8.546, 20.062], [5.097, 1.551, 22.283], [6.239, 1.341, 18.482], [10.352, 5.046, 22.279], [6.209, 10.3, 21.996], [8.98, 5.045, 23.747], [3.683, 6.806, 21.804], [10.347, 1.55, 22.28], [9.769, 6.54, 17.913], [5.094, 8.552, 22.289], [3.681, 10.304, 21.801], [7.682, 10.299, 23.381], [8.941, 3.291, 21.796], [3.518, 6.861, 19.696], [7.685, 6.798, 23.381], [7.686, 3.296, 23.379], [9.339, 9.015, 16.104], [4.409, 6.968, 17.864], [3.724, 8.556, 23.761], [0.72, 5.053, 18.232], [7.63, 5.007, 19.856], [8.935, 6.801, 21.796], [3.223, 10.476, 19.443], [8.773, 10.405, 19.776], [1.283, 8.551, 23.808], [10.225, 5.164, 20.101], [2.432, 6.801, 23.386], [8.587, 3.273, 19.647], [6.218, 3.299, 21.988], [7.268, 2.029, 12.265], [6.532, 8.364, 16.227], [3.555, 3.352, 19.742], [0.969, 3.298, 21.988], [6.541, 5.047, 23.809], [0.615, 1.62, 18.096], [1.736, 6.514, 17.197], [7.144, 0.769, 16.605], [2.434, 3.298, 23.382], [4.668, 10.309, 17.964], [1.945, 0.118, 17.895], [0.961, 6.8, 21.995], [2.425, 8.56, 19.608], [0.959, 10.302, 21.995], [8.246, 7.372, 16.357], [2.43, 10.302, 23.385], [8.976, 8.551, 23.751], [7.344, 7.206, 18.34], [5.779, 8.532, 18.138], [3.725, 1.551, 23.757], [3.69, 3.297, 21.8], [8.763, 6.626, 19.705], [6.21, 6.802, 21.997], [1.288, 5.048, 23.808], [10.346, 8.551, 22.281], [5.101, 5.048, 22.284], [10.038, 3.415, 18.173], [4.49, 2.893, 17.922], [2.209, 1.857, 19.616], [8.932, 10.301, 21.794], [4.766, 5.048, 20.134], [4.782, 1.544, 20.093], [6.536, 8.55, 23.811], [9.631, 0.187, 18.015], [10.109, 1.555, 20.088], [1.283, 1.554, 23.81], [7.528, 1.545, 20.083], [3.215, 6.52, 15.913], [2.563, 4.231, 12.866], [3.729, 5.05, 23.753], [8.975, 1.545, 23.754], [4.328, 7.193, 12.891], [8.194, 5.28, 16.034], [4.999, 8.324, 20.094], [2.29, 6.135, 14.221], [8.558, 7.032, 14.299], [8.76, 5.244, 14.319], [10.3, 1.45, 16.069], [1.208, 2.559, 14.424], [0.087, 5.001, 13.895], [8.087, 8.553, 12.546], [6.132, 4.99, 17.8], [3.994, 8.138, 15.123], [7.461, 4.378, 13.404], [5.074, 10.41, 15.234], [7.262, 3.001, 18.138], [0.662, 8.636, 17.83], [8.836, 0.33, 15.999], [7.053, 9.904, 18.927]]}, "structure_after_r2SCAN": {"cell_angstrom": [10.5, 10.5, 29.0], "elements": "Si O O Si Si Si Si O O Si Si O Si O O O O O O Si O O Si O O O O Si O Si O Si O O O O O O Si O O O Si O Si O Si Si O Si O Si Si O O Si O O O O O O O Si O Si O O O O O O O O O Hf Hf Hf O O O Hf O Hf O Hf O Hf Hf Hf O O O Hf O O Hf Hf O O Hf Hf O O O Hf O O Hf O O Hf O O O O O Hf Hf O O Hf O O Hf O O Hf Hf O O O O O O O O O O O Hf O O O Sr O O O O Ti O Sr O Sr Sr O O Sr O Sr Ti O", "tags": "000110000011010101110110011001011111011101001111100011011110010010101010121212222212222122112112112121211122111211212122112212222111211211211122111111111111111111", "positions_angstrom": [[0.76, 0.581, 5.882], [4.452, 4.374, 8.048], [8.65, 3.185, 6.771], [3.614, 3.397, 11.998], [10.072, 5.184, 10.318], [4.683, 7.5, 6.581], [5.706, 1.906, 5.974], [0.191, 9.733, 6.589], [2.17, 0.05, 5.23], [8.631, 1.666, 6.182], [7.199, 5.862, 10.685], [4.448, 7.888, 10.451], [9.533, 9.768, 7.731], [9.362, 2.784, 13.382], [4.379, 6.017, 5.969], [0.689, 4.66, 11.339], [1.183, 1.844, 6.807], [1.315, 0.657, 10.528], [8.723, 5.5, 11.154], [8.608, 1.528, 12.732], [5.341, 3.475, 5.71], [5.523, 10.13, 9.505], [3.735, 3.027, 16.089], [3.704, 10.429, 7.485], [3.813, 7.754, 7.937], [3.572, 10.101, 11.352], [-0.014, 6.712, 9.838], [9.352, 4.511, 7.375], [2.787, 3.875, 6.071], [1.438, 5.497, 12.921], [4.206, 8.718, 5.591], [6.556, 3.502, 12.113], [10.044, 9.952, 9.208], [3.686, 1.866, 15.008], [5.839, 9.373, 12.233], [8.434, 0.31, 13.789], [7.197, 1.58, 5.432], [6.597, 6.816, 11.78], [3.244, 4.361, 9.129], [6.504, 4.364, 10.713], [8.646, 0.603, 7.424], [3.832, 3.861, 10.501], [1.56, 3.396, 7.019], [2.054, 3.38, 8.564], [3.289, 7.445, 9.389], [4.283, 4.507, 15.607], [0.881, 7.67, 10.77], [2.853, 0.921, 10.81], [1.989, 8.323, 9.777], [7.62, 7.162, 7.73], [9.89, 1.242, 5.189], [4.726, 0.668, 8.515], [4.992, 9.412, 10.901], [2.807, 1.995, 12.025], [8.622, 8.436, 7.727], [10.437, 10.378, 10.682], [7.178, 6.639, 9.218], [3.721, 1.438, 9.545], [2.169, 3.23, 16.691], [9.582, 4.357, 8.971], [0.354, 4.46, 6.74], [0.034, 8.917, 11.444], [4.675, 0.869, 5.255], [4.265, 4.461, 6.424], [9.381, 0.769, 11.472], [3.661, 10.243, 5.859], [2.828, 5.902, 9.434], [8.454, 5.859, 7.146], [1.604, 6.911, 11.996], [5.608, 1.663, 7.592], [5.053, 3.182, 12.624], [6.298, 7.531, 6.843], [2.542, 4.681, 19.146], [6.781, 1.263, 23.32], [9.972, 8.254, 19.569], [5.343, 1.262, 21.794], [6.502, 1.036, 18.064], [10.599, 4.757, 21.79], [6.456, 10.011, 21.507], [9.226, 4.756, 23.258], [3.93, 6.517, 21.315], [10.593, 1.262, 21.791], [10.074, 6.251, 17.396], [5.341, 8.263, 21.8], [3.928, 10.015, 21.312], [7.929, 10.01, 22.892], [9.188, 3.002, 21.307], [3.702, 6.588, 19.192], [7.931, 6.51, 22.892], [7.932, 3.007, 22.89], [9.559, 8.762, 15.528], [4.79, 6.644, 17.454], [3.97, 8.267, 23.272], [0.982, 4.76, 17.852], [7.895, 4.73, 19.355], [9.181, 6.512, 21.308], [3.506, 10.178, 18.967], [9.026, 10.103, 19.314], [1.529, 8.262, 23.319], [10.461, 4.884, 19.632], [2.679, 6.512, 22.897], [8.835, 2.988, 19.173], [6.464, 3.01, 21.499], [7.24, 2.03, 11.969], [6.859, 8.04, 15.708], [3.818, 3.08, 19.279], [1.215, 3.01, 21.499], [6.787, 4.758, 23.32], [0.891, 1.329, 17.677], [2.221, 6.356, 17.26], [7.362, 0.434, 16.229], [2.68, 3.01, 22.893], [4.942, 10.041, 17.472], [2.221, -0.167, 17.41], [1.208, 6.512, 21.506], [2.656, 8.321, 19.17], [1.206, 10.013, 21.506], [8.55, 7.02, 15.873], [2.676, 10.013, 22.896], [9.222, 8.262, 23.262], [7.632, 6.946, 17.87], [6.072, 8.264, 17.625], [3.972, 1.262, 23.268], [3.937, 3.008, 21.311], [9.026, 6.351, 19.214], [6.456, 6.513, 21.509], [1.535, 4.759, 23.319], [10.593, 8.262, 21.792], [5.348, 4.759, 21.795], [10.308, 3.12, 17.727], [4.7, 2.684, 17.404], [2.475, 1.575, 19.124], [9.178, 10.012, 21.305], [5.017, 4.764, 19.635], [5.035, 1.258, 19.61], [6.782, 8.261, 23.322], [9.892, -0.125, 17.546], [10.377, 1.242, 19.606], [1.529, 1.265, 23.321], [7.803, 1.251, 19.632], [3.483, 6.38, 15.741], [2.764, 4.464, 12.798], [3.975, 4.761, 23.264], [9.222, 1.257, 23.265], [4.452, 6.95, 12.775], [8.352, 4.91, 15.702], [5.204, 8.082, 19.582], [2.252, 6.264, 14.218], [8.797, 6.594, 13.908], [8.851, 4.724, 13.996], [10.577, 1.163, 15.646], [1.231, 2.525, 14.152], [0.294, 4.826, 13.868], [8.115, 8.503, 12.693], [6.4, 4.698, 17.35], [4.24, 7.992, 14.95], [7.218, 4.359, 13.271], [5.185, 10.272, 14.815], [7.504, 2.694, 17.68], [0.902, 8.387, 17.359], [9.086, 0.063, 15.671], [7.302, 9.59, 18.519]]}, "run_times": ["melt and quench of 2 cells with the learned potential PET-MAD, 64 runs (162 atoms): 2,042 to 5,028 s each on 4 vCPUs (AMD EPYC, Intel Xeon).", "r²SCAN relaxation, 128 runs (162 atoms): 118 to 1,230 s each on 16 vCPUs (AMD EPYC, Intel Xeon).", "HSE06 single point, 4 runs (162 atoms): 370 to 527 s each on 16 vCPUs (AMD EPYC)."]}